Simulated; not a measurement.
{"formula": "Mg3In12Sn", "space_group": "P4/mmm", "property": "Mössbauer parameters", "of": {"nucleus": "119Sn"}, "method": {"name": "r²SCAN", "program": "dft", "known_error": "In our tests its isomer shifts missed 27 measured ones by 0.12 mm/s on average, and its splittings were typically a quarter off, and too large for tin(II)."}, "notes": ["The parameters are for atoms at rest. Velocities are for the γ ray of 23.87 keV. The splitting has the sign of eQVzz, for the excited level's tabulated quadrupole moment Q of −132 mb (Stone, IAEA, INDC(NDS)-0833, 2021).", "The isomer shift is against CaSnO₃ or SnO₂, from the density at the nucleus by a straight line that is fitted to the measured shifts of 27 sites. How well it ranks similar crystals hasn't been tested.", "Spin–orbit coupling is left out, which can move the gradients at and beside In and Sn. In our tests it moved some heavy elements' by next to nothing, and Bi's in Bi₂Se₃ by over half."], "values": {"sites": {"Sn": {"isomer_shift_mm_per_s": 2.92, "quadrupole_splitting_mm_per_s": -0.35, "Vzz_1e21_V_per_m2": 4.22, "asymmetry": 0, "Vzz_axis": "along c"}}}, "structure": {"cell": {"a": 4.581, "c": 18.993}, "sites": [["Mg", "1a", 0, 0, 0], ["Mg", "2g", 0, 0, 0.2436], ["In", "1c", 0.5, 0.5, 0], ["In", "1d", 0.5, 0.5, 0.5], ["In", "2h", 0.5, 0.5, 0.2442], ["In", "4i", 0, 0.5, 0.1221], ["In", "4i", 0, 0.5, 0.3674], ["Sn", "1b", 0, 0, 0.5]], "relaxed_in": "r²SCAN", "starting_structure": "a calculated one from the Alexandria database"}, "ground_state": {"method": "r²SCAN", "program": "dft", "energy_above_hull_meV_per_atom": 37, "magnetic_order": "none"}, "notes_on_the_results": {"notes": ["By Löwdin's projections, Sn's valence shell holds 1.60 s and 2.22 p electrons, of which the p orbital along the axis of Vzz holds 0.70 electrons, and the two across it 0.76 each on average. These counts move charge from anions to cations, so they compare only between sites with like neighbours, and to about 0.03 electron. In our tests an imbalance of under 0.2 electron followed the gradient poorly. In a few test crystals an s electron was worth about +3.6 mm/s of shift, and a p electron −0.4."]}, "run_times": {"this_property": ["r²SCAN single point with electric field gradients, 2 runs (16 atoms): 14 s (256 k-points) and 15 s (484 k-points) on 16 vCPUs.", "r²SCAN single point (16 atoms, 576 k-points): 28 s on 16 vCPUs (AMD EPYC).", "Together these used 15 vCPU-minutes."]}}